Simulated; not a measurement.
{"formula": "FeCo8Ir2", "space_group": "C2/m", "property": "electric field gradients and quadrupole couplings", "method": {"name": "r²SCAN", "program": "dft", "known_error": "These runs use the DFT code's usual PAW data, as the ground state did."}, "notes": ["The gradients are for atoms at rest. Vzz is the tensor's principal value of largest size. A coupling is the size of eQVzz/h, for the isotope's tabulated quadrupole moment Q (Stone, IAEA, INDC(NDS)-0833, 2021). A site's number counts its element's sites in the structure's order.", "Spin–orbit coupling is left out, which can move the gradients at and beside Ir. In our tests it moved some heavy elements' by next to nothing, and Bi's in Bi₂Se₃ by over half.", "The gradients are those of the magnetic state, whose order, uneven filling of the orbitals or slight distortion can give a site a gradient or an asymmetry that the structure's symmetry forbids. Where it makes a site's atoms differ, the largest is given. An NQR line leaves out the hyperfine field of that order, which would split it.", "The remaining notes are on the crystal's structure and ground state.", "r²SCAN puts the magnetic metals Cr, Fe and Co too low in energy beside many of their compounds, so one that has been made can seem unstable, most of all where that element is among its competing phases.", "r²SCAN can give a metal moments that are too large, or that the real one lacks, and can choose the wrong order."], "caution": "Some of these results are doubtful; see the notes after them.", "values": {"sites": {"Fe": {"Vzz_1e21_V_per_m2": 1.4, "asymmetry": 0.09}, "Co1": {"Vzz_1e21_V_per_m2": 1.01, "asymmetry": 0.59, "isotope": "59Co", "quadrupole_coupling_size_MHz": 10.3, "highest_NQR_line_MHz": 2.12}, "Co2": {"Vzz_1e21_V_per_m2": -0.9, "asymmetry": 0.33, "isotope": "59Co", "quadrupole_coupling_size_MHz": 9.18, "highest_NQR_line_MHz": 1.94}, "Co3": {"Vzz_1e21_V_per_m2": 1.09, "asymmetry": 0.26, "isotope": "59Co", "quadrupole_coupling_size_MHz": 11.0, "highest_NQR_line_MHz": 2.35}, "Co4": {"Vzz_1e21_V_per_m2": 1.66, "asymmetry": 0.03, "isotope": "59Co", "quadrupole_coupling_size_MHz": 16.9, "highest_NQR_line_MHz": 3.61}, "Ir": {"Vzz_1e21_V_per_m2": -2.66, "asymmetry": 0.35, "Vzz_axis": "at 53° to its shortest bond (to Co)", "isotope": "191Ir", "quadrupole_coupling_size_MHz": 52.5, "highest_NQR_line_MHz": 26.8}}}, "structure": {"cell": {"a": 12.96, "b": 3.623, "c": 5.718, "beta": 105.81}, "sites": [["Fe", "2a", 0, 0, 0], ["Co", "4i", 0.0865, 0, 0.4563], ["Co", "4i", 0.179, 0, 0.91], ["Co", "4i", 0.3673, 0, 0.8261], ["Co", "4i", 0.4558, 0, 0.2765], ["Ir", "4i", 0.2741, 0, 0.3546]], "relaxed_in": "r²SCAN", "starting_structure": "a calculated one from the Alexandria database"}, "ground_state": {"method": "r²SCAN", "program": "dft", "energy_above_hull_meV_per_atom": 64, "magnetic_order": "ferromagnetic"}, "notes_on_the_results": {"notes": ["By Löwdin's projections in the DFT code, Ir's d orbitals hold 8.10 electrons, and dxy + dx²−y² − (dxz + dyz)/2 − dz² is +0.04, with z along the axis of Vzz. These counts move charge from anions to cations, so they compare only between sites with like neighbours, and to about 0.03 electron. A positive imbalance makes Vzz more positive, but uneven p orbitals, which aren't counted, often outweigh it.", "The gradient at Ir is less sure than the known error says.", "At Fe, Co1, Co2, Co3 and Co4, a coarser mesh of k-points may change the gradient by up to a quarter, or by 0.04 × 10²¹ V/m² where it is small."]}, "run_times": {"this_property": ["r²SCAN single point with electric field gradients (11 atoms, 1,440 k-points, spin-polarised): 5.5 min on 16 vCPUs (Intel Xeon).", "r²SCAN single point with electric field gradients on a coarser k-mesh as a check (11 atoms, 800 k-points, spin-polarised): 2.6 min on 16 vCPUs (Intel Xeon).", "r²SCAN single point (11 atoms, 800 k-points, spin-polarised): 3.3 min on 16 vCPUs (Intel Xeon).", "Together these used 3.0 vCPU-hours."]}}